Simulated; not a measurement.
{"property": "hyperfine couplings of a paramagnetic defect, as ESR and ENDOR would see them", "host": "crystalline InGaZnO₄, with Ga and Zn ordered in rows", "formula": "InGaZnO4", "defect": "W on a site of In next to a vacancy of In", "symbol": "W_In–v_In", "charge": 2, "spin_S": "1", "lies_on": "site 1 of In's 2 kinds (6 O at a mean 2.19 Å in the crystal) and site 1 of In's 2 kinds (6 O at a mean 2.19 Å in the crystal)", "method": "Every coupling is calculated by DFT, and not measured, in the plane-wave PAW program VASP 6.6.1 (a patched build), with the tensors as in Szász, Hornos, Marsman and Gali (Phys. Rev. B 88, 075202). Each is under its method's name: the screened hybrid HSE06; DD-PBE0, an unscreened hybrid with a share of 1/ε∞ = 0.247 of exact exchange (with ε∞ from r²SCAN in our DFT code); the meta-GGA r²SCAN; or the GGA PBEsol. With less exact exchange a trapped carrier tends to spread further. The cell has 168 sites, on r²SCAN's lattice from our DFT code, with the Γ point alone, a cutoff of 405 eV and the PAW files Ga_d_GW, In_d, O, W_sv_GW and Zn_GW. The starting structure and the spin came from an earlier search over sites, shapes and spins, in r²SCAN and HSE06 in our DFT code. HSE06 relaxed it at that spin, aiming at forces under 0.05 eV/Å. Each method was then made self-consistent at that one structure and spin, from HSE06's orbitals. The contact term includes VASP's perturbative term for the core's polarisation at O, which VASP finds with a GGA's potential in every method. It leaves out the frozen core's polarisation at Ga, In, W and Zn. No zero-field splitting is given, since this method can't give one for spins on heavier atoms or on separate anions. The calculation is scalar-relativistic, with no spin–orbit coupling, and so has no g shift and no orbital term. It has no vibrations either. Nuclear spins, moments and abundances are from EasySpin's table, after Stone (IAEA INDC(NDS)-0658 and 0650). For Zn the quadrupole moment is from Stone's later table (INDC(NDS)-0833).", "lab_check": "For nuclei other than transition-metal guests' own, the method passed its check against 73 measured couplings of 45 centres: HSE06's median error in a coupling's size was 7%, with 65 within 30%. DD-PBE0's was 7%, r²SCAN's 10% and PBEsol's 19%. HSE06's median error in 16 measured quadrupole couplings' sizes was 8%, and 58 of 71 centres had the point group of their source's model. Signs weren't checked, and many of the measured values were read from abstracts or from others' tables. Another 8 measured centres have no finished calculation.", "known_error": "In tests in HSE06 on a few centres, the largest coupling of the atom with the most spin changed by up to 7% in a cell twice as large (5 centres, in SiC, AlN, Si₃N₄ and HfO₂), by up to 3% with a higher cutoff and finer grids (9 centres), and by under 1% when relaxed further (10). In the first two of those tests, weaker couplings changed by up to 11% and 6%. All of those were at the Γ point. For five more centres in smaller cells of InGaZnO₄, In₂O₃ and ZnO, three of them at a mean-value point, the higher cutoff and finer grids changed none by over 4%. In narrower gaps the spin reaches further, and the errors are larger: for Se⁺ in Si, in PBEsol, 512 sites on a mesh changed the nearest Si's coupling by about 20%, and a weaker one by over a factor of two. Each PAW file was tested on a few small radicals or free ions, against all-electron X2C in PySCF in the same functional, with the coupling's operator by our own code. Each isotope below has VASP's error in a for the worst test with s-like spin, and for the worst with pure p or d spin, whose a comes from polarisation alone, where there was such a test. Those errors are percentages of the all-electron HSE06 value, and a positive one lies on the side away from zero. With p or d spin, much of r²SCAN's and PBEsol's difference from HSE06 in a is this error in the core's treatment, so b and the atoms' spins compare the functionals more fairly. The field gradients weren't tested in that way. Quadrupole couplings of B, Zn, Ga, Ge and In may be somewhat off. Searching 61 defects again, with three times the random moves, found a lower state at 7 of their 183 stable charges (4%).", "definitions": "Couplings are for H = S·A·I, with the state's whole spin S, and include the sign of the isotope's magnetic moment. The isotropic part a is the contact term. The axial part b is half of the dipolar principal value of largest size, so an axial tensor has a + 2b along its axis and a − b across it. At g = 2, 28.0 MHz splits a line by 1 mT. Vzz is the electric field gradient's principal value of largest size, and η is |Vxx − Vyy|/|Vzz|. In the methods other than HSE06, b and Vzz are from the principal values whose axes lie nearest to HSE06's. An atom's spin is the net spin, in electrons, of all the space that is nearer to it than to any other atom, so a vacancy's is shared among its neighbours. The parts by angular momentum are those within its PAW sphere, which misses much of a diffuse orbital and can take in some of a neighbour's. Places are in Å from the defect's middle. They and the axes are in the Cartesian frame of the primitive cell below. A small v is a vacancy.", "notes": ["No a is given in r²SCAN for W. In the other methods it may be well off too, through the PAW file. "], "structure_in_HSE06": {"in_words": "One W lies on a 6-fold site of In, with 6 O at 1.80 to 2.07 Å. A 6-fold site of In is empty, 3.22 Å from the W.", "atoms_as_element_x_y_z_spin": ["W 0.80 -1.40 -0.01 0.00", "O -0.54 -0.85 1.07 0.00", "O 1.02 0.06 -1.05 0.00", "O -0.51 -2.29 -1.11 0.00", "O 2.26 -0.68 1.12 0.00", "O 2.36 -2.35 -0.95 0.00", "O 0.86 -3.22 0.96 0.00", "O -2.58 2.40 1.11 0.91", "O 1.00 2.41 1.10 0.02", "O -2.58 0.34 -1.08 0.02", "O -0.81 3.47 -1.09 0.91"]}, "spin_on_all_atoms_by_element": {"HSE06": {"Ga": 0.0, "In": -0.02, "O": 2.0, "W": 0.0, "Zn": 0.02}, "DD-PBE0": {"Ga": 0.0, "In": -0.02, "O": 2.0, "W": 0.0, "Zn": 0.02}, "r²SCAN": {"Ga": -0.01, "In": -0.02, "O": 1.95, "W": 0.0, "Zn": 0.09}, "PBEsol": {"Ga": -0.01, "In": -0.02, "O": 1.87, "W": 0.0, "Zn": 0.16}}, "isotopes": {"¹⁸³W": {"I": "1/2", "γ/2π_MHz/T": 1.796, "natural_abundance_percent": 14.31, "tests_on_radicals": {"with pure d spin": {"all_electron_a_in_HSE06_MHz": -355, "VASP's_error_percent": {"HSE06": 28, "r²SCAN": 46, "PBEsol": 16}}}}, "¹⁷O": {"I": "5/2", "γ/2π_MHz/T": -5.774, "Q_barn": -0.0256, "natural_abundance_percent": 0.038, "tests_on_radicals": {"with s-like spin": {"all_electron_a_in_HSE06_MHz": -275, "VASP's_error_percent": {"HSE06": 3, "r²SCAN": 15, "PBEsol": 6}}, "with pure p spin": {"all_electron_a_in_HSE06_MHz": -58.8, "VASP's_error_percent": {"HSE06": 5, "r²SCAN": 69, "PBEsol": 19}}, "VASP's_error_in_b_in_HSE06_percent": 2}}, "¹¹⁵In": {"I": "9/2", "γ/2π_MHz/T": 9.386, "Q_barn": 0.77, "natural_abundance_percent": 95.71, "tests_on_radicals": {"with s-like spin": {"all_electron_a_in_HSE06_MHz": 3007, "VASP's_error_percent": {"HSE06": -3, "r²SCAN": 0, "PBEsol": 1}}, "with pure p spin": {"all_electron_a_in_HSE06_MHz": -489, "VASP's_error_percent": {"HSE06": -3, "r²SCAN": 2, "PBEsol": -2}}, "VASP's_error_in_b_in_HSE06_percent": 0}}, "⁶⁷Zn": {"I": "5/2", "γ/2π_MHz/T": 2.669, "Q_barn": 0.122, "natural_abundance_percent": 4.1, "tests_on_radicals": {"with s-like spin": {"all_electron_a_in_HSE06_MHz": 577, "VASP's_error_percent": {"HSE06": -2, "r²SCAN": -1, "PBEsol": 0}}, "VASP's_error_in_b_in_HSE06_percent": 3}}, "⁶⁹Ga": {"I": "3/2", "γ/2π_MHz/T": 10.248, "Q_barn": 0.171, "natural_abundance_percent": 60.108, "tests_on_radicals": {"with s-like spin": {"all_electron_a_in_HSE06_MHz": 1783, "VASP's_error_percent": {"HSE06": -1, "r²SCAN": -3, "PBEsol": 0}}, "with pure p spin": {"all_electron_a_in_HSE06_MHz": -310, "VASP's_error_percent": {"HSE06": 22, "r²SCAN": 31, "PBEsol": 5}}, "VASP's_error_in_b_in_HSE06_percent": -2}}}, "about_the_shells": "No symmetry was imposed on the runs. The approximate point group has those of the crystal's operations that keep the nearby atoms within 0.07 Å (0.2 Å in a flexible network, if its bonds match), and the main spins and their couplings within 15%, in HSE06 or on a mesh if one was run. Spins and tensors are averaged over it, since the supercell and its k-point often have less symmetry than the defect. Where they split like nuclei by more than that, the group found is too low. A shell is the nuclei of one element that lie about as far from the defect's middle and whose principal values match within about 5% of the largest, by symmetry or by chance. Its values are their mean, and its place, neighbours and axis are those of one of them. Only the defect's own atoms, those with the most spin and the most strongly coupled are given, and none that lies nearly as close to the defect's image in the next cell. The values are for one frozen structure, whose spin can be gathered on fewer atoms than ESR finds. A real centre that hops or tunnels between like distortions shows their average, and one on another of the host's sites may differ.", "approximate_point_group": "C2", "shells": [{"nucleus": "¹⁸³W", "count": 1, "role": "the defect's own", "place_Å": "0.80 -1.40 -0.01", "from_the_nearest_atom_with_the_most_spin_Å": 5.2, "neighbours": "6 O at 1.80 to 2.07 Å", "spin_on_each_atom": {"HSE06": 0.0, "DD-PBE0": 0.0, "r²SCAN": -0.001, "PBEsol": -0.001}, "isotropic_a_MHz": {"HSE06": 0.0, "DD-PBE0": 0.0, "PBEsol": -0.03}, "axial_b_MHz": {"HSE06": 0.01, "DD-PBE0": 0.01, "r²SCAN": 0.01, "PBEsol": 0.01}, "principal_values_in_HSE06_MHz": [0.03, -0.02, 0.0]}, {"nucleus": "¹⁷O", "count": 2, "role": "the one with the most spin in HSE06", "place_Å": "-0.81 3.47 -1.09", "neighbours": "1 Zn at 2.04 Å and 2 In at 2.20 to 2.22 Å", "spin_on_each_atom": {"HSE06": 0.908, "DD-PBE0": 0.909, "r²SCAN": 0.742, "PBEsol": 0.566}, "spin_in_its_sphere_in_HSE06": {"s": 0.013, "p": 0.713}, "isotropic_a_MHz": {"HSE06": -23.7, "DD-PBE0": -23.7, "r²SCAN": -42.6, "PBEsol": -10.1}, "core's_part_of_a_in_HSE06_MHz": 56.4, "axial_b_MHz": {"HSE06": -65.0, "DD-PBE0": -65.2, "r²SCAN": -53.8, "PBEsol": -38.1}, "principal_values_in_HSE06_MHz": [-154, 41.9, 40.7], "axis_of_b_in_HSE06": "0.00 0.88 -0.47", "quadrupole_coupling_eQVzz/h_MHz": {"HSE06": -14.3, "DD-PBE0": -14.3, "r²SCAN": -11.4, "PBEsol": -7.67}, "η_in_HSE06": 0.04}, {"nucleus": "¹¹⁵In", "count": 1, "place_Å": "-2.49 4.31 0.05", "from_the_nearest_atom_with_the_most_spin_Å": 2.19, "neighbours": "6 O at 2.13 to 2.21 Å", "spin_on_each_atom": {"HSE06": -0.009, "DD-PBE0": -0.009, "r²SCAN": -0.01, "PBEsol": -0.008}, "spin_in_its_sphere_in_HSE06": {"s": -0.008, "p": -0.012, "d": 0.002}, "isotropic_a_MHz": {"HSE06": -103, "DD-PBE0": -101, "r²SCAN": -95.9, "PBEsol": -95.6}, "axial_b_MHz": {"HSE06": 1.07, "DD-PBE0": 1.05, "r²SCAN": 1.29, "PBEsol": 0.79}, "principal_values_in_HSE06_MHz": [-105, -104, -101], "axis_of_b_in_HSE06": "0.72 0.41 0.56", "quadrupole_coupling_eQVzz/h_MHz": {"HSE06": 153, "DD-PBE0": 152, "r²SCAN": 151, "PBEsol": 162}, "η_in_HSE06": 0.05}, {"nucleus": "¹¹⁵In", "count": 2, "place_Å": "-4.14 1.35 -0.07", "from_the_nearest_atom_with_the_most_spin_Å": 2.22, "neighbours": "6 O at 2.11 to 2.22 Å", "spin_on_each_atom": {"HSE06": -0.005, "DD-PBE0": -0.005, "r²SCAN": -0.006, "PBEsol": -0.004}, "spin_in_its_sphere_in_HSE06": {"s": -0.004, "p": -0.005}, "isotropic_a_MHz": {"HSE06": -41.3, "DD-PBE0": -40.5, "r²SCAN": -47.1, "PBEsol": -53.7}, "axial_b_MHz": {"HSE06": -1.12, "DD-PBE0": -1.11, "r²SCAN": -1.11, "PBEsol": -0.54}, "principal_values_in_HSE06_MHz": [-43.5, -40.7, -39.7], "axis_of_b_in_HSE06": "0.61 0.42 0.67", "quadrupole_coupling_eQVzz/h_MHz": {"HSE06": 155, "DD-PBE0": 155, "r²SCAN": 145, "PBEsol": 148}, "η_in_HSE06": 0.37}, {"nucleus": "⁶⁷Zn", "count": 2, "place_Å": "-2.41 2.33 3.14", "from_the_nearest_atom_with_the_most_spin_Å": 2.04, "neighbours": "5 O at 1.95 to 2.18 Å", "spin_on_each_atom": {"HSE06": 0.011, "DD-PBE0": 0.011, "r²SCAN": 0.037, "PBEsol": 0.053}, "spin_in_its_sphere_in_HSE06": {"s": -0.005, "p": -0.004, "d": 0.019}, "isotropic_a_MHz": {"HSE06": -10.1, "DD-PBE0": -10.0, "r²SCAN": -17.2, "PBEsol": -13.4}, "axial_b_MHz": {"HSE06": 1.27, "DD-PBE0": 1.28, "r²SCAN": 2.85, "PBEsol": 3.52}, "principal_values_in_HSE06_MHz": [-12.0, -10.8, -7.57], "axis_of_b_in_HSE06": "0.38 -0.21 0.90", "quadrupole_coupling_eQVzz/h_MHz": {"HSE06": 7.22, "DD-PBE0": 7.24, "r²SCAN": 10.4, "PBEsol": 10.7}, "η_in_HSE06": 0.43}, {"nucleus": "¹⁷O", "count": 2, "place_Å": "-4.15 1.37 3.26", "from_the_nearest_atom_with_the_most_spin_Å": 2.85, "neighbours": "2 Ga at 1.90 Å and 1 Zn at 1.99 Å", "spin_on_each_atom": {"HSE06": 0.024, "DD-PBE0": 0.023, "r²SCAN": 0.051, "PBEsol": 0.067}, "spin_in_its_sphere_in_HSE06": {"s": 0.001, "p": 0.022}, "isotropic_a_MHz": {"HSE06": -1.89, "DD-PBE0": -1.88, "r²SCAN": -4.24, "PBEsol": -2.6}, "core's_part_of_a_in_HSE06_MHz": 1.87, "axial_b_MHz": {"HSE06": -2.39, "DD-PBE0": -2.38, "r²SCAN": -4.66, "PBEsol": -5.7}, "principal_values_in_HSE06_MHz": [-6.68, 0.52, 0.48], "axis_of_b_in_HSE06": "-0.58 -0.44 0.68", "quadrupole_coupling_eQVzz/h_MHz": {"HSE06": 5.13, "DD-PBE0": 5.14, "r²SCAN": 4.87, "PBEsol": 4.58}, "η_in_HSE06": 0.32}, {"nucleus": "¹⁷O", "count": 2, "place_Å": "-2.52 4.23 -3.37", "from_the_nearest_atom_with_the_most_spin_Å": 2.94, "neighbours": "2 Ga at 1.87 to 2.20 Å and 2 Zn at 1.97 Å", "spin_on_each_atom": {"HSE06": 0.023, "DD-PBE0": 0.023, "r²SCAN": 0.054, "PBEsol": 0.062}, "spin_in_its_sphere_in_HSE06": {"s": 0.001, "p": 0.022}, "isotropic_a_MHz": {"HSE06": -1.84, "DD-PBE0": -1.82, "r²SCAN": -4.39, "PBEsol": -2.07}, "core's_part_of_a_in_HSE06_MHz": 1.84, "axial_b_MHz": {"HSE06": -2.31, "DD-PBE0": -2.29, "r²SCAN": -4.83, "PBEsol": -5.22}, "principal_values_in_HSE06_MHz": [-6.47, 0.55, 0.4], "axis_of_b_in_HSE06": "0.70 -0.26 0.67", "quadrupole_coupling_eQVzz/h_MHz": {"HSE06": 2.52, "DD-PBE0": 2.52, "r²SCAN": 2.61, "PBEsol": 2.76}, "η_in_HSE06": 0.99}, {"nucleus": "⁶⁹Ga", "count": 2, "place_Å": "-4.10 3.29 -3.04", "from_the_nearest_atom_with_the_most_spin_Å": 3.83, "neighbours": "5 O at 1.87 to 2.21 Å", "spin_on_each_atom": {"HSE06": 0.0, "DD-PBE0": 0.0, "r²SCAN": -0.001, "PBEsol": -0.001}, "isotropic_a_MHz": {"HSE06": -3.24, "DD-PBE0": -3.17, "r²SCAN": -6.37, "PBEsol": -7.13}, "axial_b_MHz": {"HSE06": 0.19, "DD-PBE0": 0.19, "r²SCAN": 0.15, "PBEsol": 0.08}, "principal_values_in_HSE06_MHz": [-3.56, -3.31, -2.87], "axis_of_b_in_HSE06": "0.77 0.03 0.64", "quadrupole_coupling_eQVzz/h_MHz": {"HSE06": 12.0, "DD-PBE0": 12.0, "r²SCAN": 10.3, "PBEsol": 8.79}, "η_in_HSE06": 0.02}], "agreement_between_methods": {"about": "Each is against HSE06. The overlap is 1 − Σ|s − s′|/Σ(|s| + |s′|) over all atoms, and is 1 where their spins are the same. The counts and the mean are over the shells above that have a principal value of 5 MHz or more in HSE06, and the mean is of the changes' sizes, in the principal value whose axis lies nearest to that of HSE06's largest. DD-PBE0 has nearly HSE06's share of exact exchange in this host, so their agreement is little test.", "DD-PBE0": {"overlap_of_the_atoms'_spins": 1.0, "shells_with_the_same_sign_of_a": "6 of 6", "same_strongest_shell": true, "mean_change_in_the_largest_principal_value_percent": 1}, "r²SCAN": {"overlap_of_the_atoms'_spins": 0.83, "shells_with_the_same_sign_of_a": "6 of 6", "same_strongest_shell": true, "mean_change_in_the_largest_principal_value_percent": 54}, "PBEsol": {"overlap_of_the_atoms'_spins": 0.66, "shells_with_the_same_sign_of_a": "6 of 6", "same_strongest_shell": false, "mean_change_in_the_largest_principal_value_percent": 56}}, "host_crystal": {"space_group": "P2/m", "primitive_cell_Å": ["6.6346 0.0248 0.0275", "-1.6479 2.8543 0.0000", "1.6985 0.9806 8.6074"], "supercell_matrix": [[-2, -3, 1], [0, 3, -1], [-1, -3, -1]], "nearest_image_Å": 13.2}, "run_times": ["a rough start in PBEsol or PBEsol+U, an HSE06 relaxation, and the couplings in HSE06 and then in the three other methods, in VASP (167 atoms): 10,060 s on 32 vCPUs (Intel Xeon)."]}